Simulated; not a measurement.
{"formula": "Ca2Cu(AsO4)2·2H2O", "space_group": "P2_1/c", "property": "electric field gradients and quadrupole couplings", "method": {"name": "r²SCAN+U (U = 3 eV on Cu)", "program": "dft", "known_error": "In our tests on 74 crystals, none a known magnet or with a U, 83 quadrupole couplings lay typically 10% from the measured ones, but small ones can be far off, and in four salts with nearly degenerate d orbitals Fe's Mössbauer splittings were mostly 1.6 to 3 times too large."}, "notes": ["The gradients are for atoms at rest. Vzz is the tensor's principal value of largest size. A coupling is the size of eQVzz/h, for the isotope's tabulated quadrupole moment Q (Stone, IAEA, INDC(NDS)-0833, 2021). A site's number counts its element's sites in the structure's order.", "The gradients are those of the magnetic state, whose order, uneven filling of the orbitals or slight distortion can give a site a gradient or an asymmetry that the structure's symmetry forbids. Where it makes a site's atoms differ, the largest is given. An NQR line leaves out the hyperfine field of that order, which would split it.", "Our tests had no ²H. Where water or a CH₃, NH₃ or NH₄ group turns, a measured coupling is an average, and can be far smaller.", "The remaining notes are on the crystal's structure and ground state.", "In our tests on ten oxides and oxychlorides of divalent Cu, the gap in r²SCAN with a U missed measured ones by 0.4 eV on average, and was from 1.0 too narrow to 0.4 too wide.", "r²SCAN+U can choose the wrong magnetic order, or give one to a crystal that really has none."], "caution": "The crystal's structure or ground state is in some doubt; see the notes after the results.", "structure": {"cell": {"a": 5.88, "b": 12.785, "c": 5.739, "beta": 110}, "sites": [["Ca", "4e", 0.4352, 0.1226, 0.7885], ["Cu", "2a", 0, 0, 0], ["H", "4e", 0.0881, 0.206, 0.0132], ["H", "4e", 0.2863, 0.1436, 0.2161], ["As", "4e", 0.2288, 0.6217, 0.0446], ["O", "4e", 0.0447, 0.1761, 0.5223], ["O", "4e", 0.1754, 0.136, 0.0443], ["O", "4e", 0.2402, 0.5378, 0.8156], ["O", "4e", 0.3055, 0.5541, 0.3134], ["O", "4e", 0.4527, 0.7063, 0.0487]], "relaxed_in": "r²SCAN+U (U = 3 eV on Cu)", "starting_structure": "a measured one from the Crystallography Open Database"}, "values": {"sites": {"Ca": {"Vzz_1e21_V_per_m2": 1.49, "asymmetry": 0.57, "isotope": "43Ca", "quadrupole_coupling_size_MHz": 1.47, "highest_NQR_line_MHz": 0.304}, "Cu": {"Vzz_1e21_V_per_m2": -18.6, "asymmetry": 0.22, "Vzz_axis": "at 88° to its shortest bond (to O)", "isotope": "63Cu", "quadrupole_coupling_size_MHz": 98.8, "highest_NQR_line_MHz": 49.8}, "H1": {"Vzz_1e21_V_per_m2": 2.21, "asymmetry": 0.15, "isotope": "2H", "quadrupole_coupling_size_MHz": 0.153, "highest_NQR_line_MHz": 0.121}, "H2": {"Vzz_1e21_V_per_m2": 3.35, "asymmetry": 0.12, "isotope": "2H", "quadrupole_coupling_size_MHz": 0.231, "highest_NQR_line_MHz": 0.18}, "As": {"Vzz_1e21_V_per_m2": 4.93, "asymmetry": 0.4, "isotope": "75As", "quadrupole_coupling_size_MHz": 37.1, "highest_NQR_line_MHz": 19.0}, "O1": {"Vzz_1e21_V_per_m2": 13.1, "asymmetry": 0.34, "isotope": "17O", "quadrupole_coupling_size_MHz": 8.12, "highest_NQR_line_MHz": 2.38}, "O2": {"Vzz_1e21_V_per_m2": -11.0, "asymmetry": 0.63, "isotope": "17O", "quadrupole_coupling_size_MHz": 6.81, "highest_NQR_line_MHz": 1.92}, "O3": {"Vzz_1e21_V_per_m2": 12.0, "asymmetry": 0.36, "isotope": "17O", "quadrupole_coupling_size_MHz": 7.41, "highest_NQR_line_MHz": 2.17}, "O4": {"Vzz_1e21_V_per_m2": 12.5, "asymmetry": 0.09, "isotope": "17O", "quadrupole_coupling_size_MHz": 7.75, "highest_NQR_line_MHz": 2.32}, "O5": {"Vzz_1e21_V_per_m2": 12.2, "asymmetry": 0.16, "isotope": "17O", "quadrupole_coupling_size_MHz": 7.53, "highest_NQR_line_MHz": 2.25}}}, "ground_state": {"method": "r²SCAN+U", "program": "dft", "energy_above_hull_meV_per_atom": 0, "magnetic_order": "ferromagnetic", "kind_of_order_is_decided_in_this_method": false}, "notes_on_the_results": {"notes": ["By Löwdin's projections, Cu's d orbitals hold 9.22 electrons, and dxy + dx²−y² − (dxz + dyz)/2 − dz² is −0.70, with z along the axis of Vzz. These counts move charge from anions to cations, so they compare only between sites with like neighbours, and to about 0.03 electron. A positive imbalance makes Vzz more positive, but uneven p orbitals, which aren't counted, often outweigh it.", "The remaining notes are on the crystal's structure and ground state.", "The magnetic order is undecided, since the lowest states are too close to rank with confidence.", "The electrons with a U may settle in several states, and this is the lowest that a search found in this cell."]}, "run_times": {"this_property": ["r²SCAN+U single point with electric field gradients (38 atoms, 96 k-points, spin-polarised): 65 s on 16 vCPUs (AMD EPYC).", "r²SCAN+U single point (38 atoms, 96 k-points, spin-polarised): 88 s on 16 vCPUs (AMD EPYC).", "Together these used 41 vCPU-minutes."]}}